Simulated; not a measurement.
{"formula": "Cs2RbTlBr6", "space_group": "P2_1/c", "property": "relaxed structure and formation energy", "method": {"name": "r²SCAN+rVV10", "program": "dft"}, "notes": ["A learned potential took the relaxation's first steps, and DFT finished it. No distortion of lower symmetry was looked for, except any that an order of spins or orbitals brings, so the crystal may be unstable against one.", "The values with spin–orbit coupling rest on a further run, with no atom moved. All the others leave it out.", "The hull is built from a list of measured and predicted phases of these elements, in the same method. Most of those were relaxed by a learned potential and then loosely by DFT, which in a few left the potential's cell as it was.", "Without spin–orbit coupling, which lowers free atoms of Tl, Pb, Bi and Po, the cohesive energy is too high.", "A label such as Br1 counts that element's sites, in the structure's order.", "The formation energy is relative to bcc Cs, bcc Rb, hcp Tl and solid Br₂.", "The gap of a halide in r²SCAN+rVV10 is typically 25 to 35% too narrow, by our tests."], "structure": {"cell": {"a": 7.807, "b": 8.623, "c": 14.133, "beta": 123.44}, "sites": [["Cs", "4e", 0.2878, 0.0798, 0.7548], ["Rb", "2a", 0, 0, 0], ["Tl", "2d", 0.5, 0, 0.5], ["Br", "4e", 0.1964, 0.013, 0.2721], ["Br", "4e", 0.2382, 0.6641, 0.0361], ["Br", "4e", 0.3752, 0.2202, 0.0396]], "relaxed_in": "r²SCAN+rVV10", "before_relaxation": {"source": "a calculated one from the Alexandria database", "space_group": "P2_1/c", "cell": {"a": 8.315, "b": 8.722, "c": 14.556, "beta": 124.64}, "sites": [["Cs", "4e", 0.2739, 0.0686, 0.7515], ["Rb", "2a", 0, 0, 0], ["Tl", "2d", 0.5, 0, 0.5], ["Br", "4e", 0.1848, 0.0232, 0.2753], ["Br", "4e", 0.2688, 0.6765, 0.0437], ["Br", "4e", 0.3762, 0.2288, 0.0489]]}}, "values": {"formation_energy_eV_per_atom": -1.479, "energy_above_hull_meV_per_atom": 29, "cohesive_energy_eV_per_atom": 2.84, "band_gap_eV": 2.16, "gap_is_direct": false, "least_direct_gap_eV": 2.27, "density_g_per_cm3": 4.33, "volume_Å3_per_atom": 39.7, "magnetic_order": "none", "formation_energy_with_spin_orbit_eV_per_atom": -1.47, "band_gap_with_spin_orbit_eV": 2.08, "least_direct_gap_with_spin_orbit_eV": 2.17, "dimensions_of_bonding": 3, "is_polar": false, "nearest_neighbours_Å": {"Tl–Br": 2.75, "Rb–Br": 3.26, "Cs–Br": 3.58}, "neighbours": {"Cs": "9 Br at 3.58 to 4.32 Å [1 more Br at 5.19 Å]", "Rb": "6 Br (2 at 3.26, 2 at 3.27 and 2 at 3.33 Å) [RbBr₆ octahedron, angles 84 to 96°]", "Tl": "6 Br (2 at 2.75, 2 at 2.76 and 2 at 2.77 Å) [TlBr₆ octahedron]", "Br1": "1 Tl at 2.76 Å, 1 Rb at 3.26 Å and 3 Cs (1 at 3.62, 1 at 3.67 and 1 at 4.32 Å)", "Br2": "1 Tl at 2.75 Å, 1 Rb at 3.33 Å and 3 Cs (1 at 3.58, 1 at 3.91 and 1 at 3.96 Å)", "Br3": "1 Tl at 2.77 Å, 1 Rb at 3.27 Å and 3 Cs (1 at 3.69, 1 at 3.87 and 1 at 3.89 Å)"}, "lowest_mixture_of_other_formulas": [{"formula": "Cs11Tl6Br29", "space_group": "C2", "share_of_atoms": 0.767, "formation_energy_eV_per_atom": -1.36, "structure_is_by_analogy": true}, {"formula": "RbBr", "space_group": "Pm-3m", "share_of_atoms": 0.2, "formation_energy_eV_per_atom": -1.985, "structure_is_from": "the Materials Project"}, {"formula": "CsBr", "space_group": "Pm-3m", "share_of_atoms": 0.033, "formation_energy_eV_per_atom": -2.06, "structure_is_from": "the Materials Project"}], "energy_above_that_mixture_meV_per_atom": 29}, "notes_on_the_results": {"notes": ["The RbBr in the mixture lies 3 meV per atom below its usual form, which is in space group Fm-3m (COD 9009737).", "Another structure of this formula, one from the Materials Project in space group Fm-3m, lies 25 meV per atom above the crystal.", "No moments survive from a start with parallel spins.", "The band gap is indirect, from the zone-boundary point k = (0, 0.5, 0.5) to Γ. The least direct gap lies at Γ. Here k is in the reciprocal axes of the conventional cell."], "on_the_method": {"known_error": "On compounds with a large volume per atom in our tests, it missed measured formation enthalpies by 0.06 eV per atom and volumes by 1.7% on average. Its competing phases and elements may have used any of our builds. Put on one zero, their energies agreed within 0.13 meV per atom in nine of ten, but about one magnetic run in fifty ended in another state."}}, "run_times": {"relaxation_and_ground_state": ["The learned potential PET-MAD, first guess at the structure, which DFT may not use (20 atoms): 11 s on 4 vCPUs (AMD EPYC).", "r²SCAN+rVV10 single point (20 atoms, 12 k-points, spin-polarised): 19 s on 16 vCPUs (Intel Xeon).", "r²SCAN+rVV10 single point (20 atoms, 8 k-points): 18 s on 4 vCPUs (Intel Xeon).", "r²SCAN+rVV10 relaxation, 2 runs (20 atoms): 15 s (12 k-points, 7 steps) and 22 s (60 k-points, 2 steps) on 16 vCPUs (Intel Xeon).", "r²SCAN+rVV10 single point with band energies, 3 runs (20 atoms, 12 k-points): from 12 s (bands at 20 k-points) to 30 s (bands at 56 k-points) on 16 vCPUs (Intel Xeon), summing to 54 s.", "r²SCAN+rVV10+SOC single point with band energies (20 atoms, 8 k-points, bands at 11 k-points): 21 s on 16 vCPUs (Intel Xeon).", "Together these used 37 vCPU-minutes."]}}